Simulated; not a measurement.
{"formula": "Sc4SiTe", "space_group": "C2/c", "property": "plasma frequency and Fermi velocity", "method": {"name": "r²SCAN", "program": "The DFT code and BoltzTraP2 26.3.1", "known_error": "In our tests on 28 metals, its plasma frequencies missed the measured ones by 13% in the median and were mostly too high, most of all in the magnets Fe and FeSn, at 1.7 and 2.6 times the measured."}, "notes": ["BoltzTraP2 interpolated the bands from 936 irreducible k-points. The sums over the Fermi surface are at 300 K, without spin–orbit coupling. The plasma frequency is Drude's, unscreened. All electrons are taken to have one mean free path λ, which isn't calculated. Correlations that make electrons heavier are left out.", "These are the figures of the magnetic order that is given, and can change much with that order."], "caution": "The crystal's structure or ground state is in some doubt; see the notes after the results.", "values": {"plasma_frequency_eV": 1.25, "rms_fermi_velocity_1e5_m_per_s": 1.6, "resistivity_times_mean_free_path_1e-16_ohm_m2": 55.3, "lowest_plasma_frequency_eV": 1.02, "highest_plasma_frequency_eV": 1.45, "resistivity_times_mean_free_path_along_best_axis_1e-16_ohm_m2": 42.8, "resistivity_times_mean_free_path_along_worst_axis_1e-16_ohm_m2": 79.9}, "structure": {"cell": {"a": 7.956, "b": 12.421, "c": 5.651, "beta": 111.47}, "sites": [["Sc", "8f", 0.0972, 0.1851, 0.0568], ["Sc", "8f", 0.2122, 0.4095, 0.3585], ["Si", "4e", 0, 0.9989, 0.25], ["Te", "4e", 0, 0.6136, 0.25]], "relaxed_in": "r²SCAN", "starting_structure": "a calculated one from the Alexandria database"}, "ground_state": {"method": "r²SCAN", "program": "dft", "energy_above_hull_meV_per_atom": 120, "magnetic_order": "antiferromagnetic"}, "notes_on_the_results": {"notes": ["The plasma frequency is 1.45 eV at 19° from c, 1.24 at 19° from the normal to the bc plane and 1.02 along b, with a root mean square of 1.25. On their own k-mesh, these sums have 0.50 states per eV and atom at the Fermi level.", "The resistivity times λ is 42.8 × 10⁻¹⁶ Ω m² at 13° from [10−1], 54.5 at 7° from [101] and 79.9 along b, with a harmonic mean of 55.3.", "The remaining notes are on the crystal's structure and ground state.", "DFT often gives a metal weak moments that the real one lacks, so this one's may not be real."]}, "run_times": {"this_property": ["r²SCAN single point with band energies, 8 runs (24 atoms, 176 k-points, spin-polarised): from 96 s (bands at 52 k-points) to 6.0 min (bands at 320 k-points) on 16 vCPUs (AMD EPYC), summing to 30 min.", "BoltzTraP2, band interpolation and Boltzmann transport, 4 runs (24 atoms): from 6 s (24 bands, 52 irreducible k-points) to 11 s (28 bands, 936 irreducible k-points) on 4 vCPUs (AMD EPYC), summing to 32 s.", "Together these used 8.0 vCPU-hours."]}}